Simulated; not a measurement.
{"material": "amorphous Al₀.₆P₀.₄O₁.₉ on InGaP₂", "family": "amorphous insulators on silicon, germanium and other cubic channels", "design": {"channel": "InGaP2", "host": "Al", "guest": "P", "share": 0.4, "nitrogen": 0}, "what": "one periodic stack of amorphous Al₀.₆P₀.₄O₁.₉ and InGaP₂(001), with two interfaces", "formula": "Al30Ga24In24O107P60", "method": "A stack is periodic, with two abrupt interfaces on InGaP₂(001), and has no native oxide, interlayer, hydrogen or fixed charge. Both of the channel's faces end in Ga and In. The insulator has just enough extra anions to take the electrons of the faces' cut bonds. The channel is an unstrained, ordered cell of eight atoms, and not a random alloy. The insulator was melted and quenched between the faces by the learned potential PET-MAD, with every mass set to 25 u, under restraints that keep the channel whole, its back bonds free of anions, the anions apart and the film unpolarised. Then r²SCAN relaxed it for up to about eight steps at one k-point, with the channel's inner planes held, and lined up the two sides by the potentials at their atoms. The insulator's edges are medians over 5 cells of the glass alone, which PET-MAD quenched and r²SCAN relaxed. They are from PBE0 with 1/ε∞ of exact exchange, in one snapshot of PET-MAD's zero-point and 300 K vibrations. The channel's edges are HSE06's at r²SCAN's lattice, with the valence edge raised as spin–orbit coupling raises r²SCAN's. The code is our DFT code, but for the channel's lattice and spin–orbit shift and the glass's ε∞, which are VASP's.", "check_against_measurements": {"summary": "This method failed its check, against internal photoemission from one group on 12 channels and photoemission from seven groups on silicon. Between channels, a change in the insulator's conduction edge over the channel's valence edge was 0.68 eV off (root mean square), where 0.5 was allowed and predicting no change gives 0.70. A change of insulator was 0.69 eV off for electrons, against 0.64, and 0.87 for holes, against 0.92. Without silica, both were about twice as far off as predicting no change. Against internal photoemission, the conduction edges of insulators other than silica lay 0.5 eV too low on silicon, on average, and 0.5 eV too high on germanium. Barriers for holes were 0.7 eV too high on average, and Al₂O₃'s and HfO₂'s on silicon 0.9 to 2.3 eV too high. Nine of the alloy channels weren't compared, SiGe among them. The channel's gap, which the barrier for electrons subtracts, is unchecked, as are the density, the permittivity and the bonds.", "properties": {}}, "caveats": ["The potential feels no long-range field, and it sets where the ions near the interface end up, and so the interface's dipole. Melting eight pairs again in r²SCAN moved their mean barriers by up to 0.7 eV, and the standard errors leave that out.", "A stack has a gap if r²SCAN gives it over 0.3 eV at its one k-point. The others are averaged in, and the mean is unsound if they are the majority.", "By our own rule, a cell is partly crystallised if its cations' strongest Bragg peak is over half a perfect crystal's. Glassy ones have 0.15 to 0.4 of it, and some lie between.", "The hybrid's gaps of these glasses can miss those of real films by about 2 eV either way. Silica's is 9.9 eV against a measured 8.9 (Afanas'ev and Stesmans, 2000)."], "this_stack": {"electron_barrier_ev": 3.048, "hole_barrier_ev": 3.825, "r2scan_gap_at_one_k_point_ev": 1.58}, "mean_of_all_stacks": {"electron_barrier_ev": 3.398, "hole_barrier_ev": 3.482, "percent_with_a_gap": 90.0}, "partly_crystallised": false, "strongest_bragg_peak_of_the_cations": 0.234, "mean_atom_of_the_channel_faces": {"bonds_to_insulator_anions": 2.188, "bonds_to_insulator_cations": 0.375, "bonds_along_the_face": 0.0, "share_with_under_four_bonds": 0.0}, "largest_force_left_ev_angstrom": 0.073, "quench_ps": 14.4, "structure_from_learned_potential": {"lattice_angstrom": [[11.355, 0.0, 0.0], [0.0, 11.355, 0.0], [0.0, 0.0, 33.894]], "sites_fractional": [["Ga", 0.997, 0.0175, 0.4211], ["In", 0.2152, 0.2148, 0.423], ["Ga", 0.9817, 0.4966, 0.4223], ["In", 0.2603, 0.7455, 0.4121], ["Ga", 0.4667, 0.984, 0.4147], ["In", 0.7775, 0.2654, 0.4222], ["Ga", 0.5153, 0.4591, 0.4183], ["In", 0.6946, 0.7003, 0.4215], ["P", 0.1103, 0.3738, 0.383], ["P", 0.3684, 0.1252, 0.3749], ["P", 0.1047, 0.872, 0.3798], ["P", 0.3892, 0.6048, 0.3769], ["P", 0.6244, 0.3517, 0.3745], ["P", 0.8906, 0.1333, 0.3754], ["P", 0.6047, 0.8654, 0.3791], ["P", 0.8761, 0.6276, 0.3799], ["Ga", 0.0014, 0.2536, 0.3347], ["In", 0.2398, 0.9916, 0.3347], ["Ga", 0.9932, 0.7492, 0.3365], ["In", 0.2443, 0.4942, 0.336], ["Ga", 0.4938, 0.2421, 0.3342], ["In", 0.7474, 0.9972, 0.3384], ["Ga", 0.4951, 0.7436, 0.3353], ["In", 0.7493, 0.4976, 0.3356], ["P", 0.1144, 0.125, 0.2931], ["P", 0.3856, 0.375, 0.2931], ["P", 0.1144, 0.625, 0.2931], ["P", 0.3856, 0.875, 0.2931], ["P", 0.6144, 0.125, 0.2931], ["P", 0.8856, 0.375, 0.2931], ["P", 0.6144, 0.625, 0.2931], ["P", 0.8856, 0.875, 0.2931], ["Ga", 0.0, 0.0, 0.2513], ["In", 0.25, 0.25, 0.2513], ["Ga", 0.0, 0.5, 0.2513], ["In", 0.25, 0.75, 0.2513], ["Ga", 0.5, 0.0, 0.2513], ["In", 0.75, 0.25, 0.2513], ["Ga", 0.5, 0.5, 0.2513], ["In", 0.75, 0.75, 0.2513], ["P", 0.1144, 0.375, 0.2094], ["P", 0.3856, 0.125, 0.2094], ["P", 0.1144, 0.875, 0.2094], ["P", 0.3856, 0.625, 0.2094], ["P", 0.6144, 0.375, 0.2094], ["P", 0.8856, 0.125, 0.2094], ["P", 0.6144, 0.875, 0.2094], ["P", 0.8856, 0.625, 0.2094], ["Ga", 0.0, 0.25, 0.1675], ["In", 0.25, 0.0, 0.1675], ["Ga", 0.0, 0.75, 0.1675], ["In", 0.25, 0.5, 0.1675], ["Ga", 0.5, 0.25, 0.1675], ["In", 0.75, 0.0, 0.1675], ["Ga", 0.5, 0.75, 0.1675], ["In", 0.75, 0.5, 0.1675], ["P", 0.1144, 0.125, 0.1256], ["P", 0.3856, 0.375, 0.1256], ["P", 0.1144, 0.625, 0.1256], ["P", 0.3856, 0.875, 0.1256], ["P", 0.6144, 0.125, 0.1256], ["P", 0.8856, 0.375, 0.1256], ["P", 0.6144, 0.625, 0.1256], ["P", 0.8856, 0.875, 0.1256], ["Ga", 0.9992, 0.9988, 0.0863], ["In", 0.2559, 0.2474, 0.0846], ["Ga", 0.0087, 0.4977, 0.0847], ["In", 0.2564, 0.7422, 0.0809], ["Ga", 0.5028, 0.9977, 0.0835], ["In", 0.7466, 0.2511, 0.0852], ["Ga", 0.4937, 0.5065, 0.083], ["In", 0.7477, 0.7558, 0.0828], ["P", 0.1275, 0.3776, 0.0429], ["P", 0.4034, 0.1312, 0.042], ["P", 0.1253, 0.8896, 0.0453], ["P", 0.3859, 0.6166, 0.032], ["P", 0.6162, 0.3856, 0.0458], ["P", 0.8758, 0.1152, 0.0475], ["P", 0.6218, 0.886, 0.0376], ["P", 0.8953, 0.629, 0.0436], ["Ga", 0.9923, 0.2505, 0.0132], ["In", 0.2413, 0.0374, 0.0036], ["Ga", 0.9999, 0.7717, 0.0094], ["In", 0.2863, 0.4411, 0.9896], ["Ga", 0.5346, 0.2531, 0.0007], ["In", 0.7474, 0.0293, 0.993], ["Ga", 0.5294, 0.7452, 0.9964], ["In", 0.7638, 0.4971, 0.0064], ["O", 0.7557, 0.708, 0.9156], ["Al", 0.9536, 0.3989, 0.745], ["Al", 0.4491, 0.1944, 0.48], ["O", 0.6776, 0.2787, 0.5854], ["O", 0.0734, 0.2024, 0.9015], ["O", 0.9573, 0.5457, 0.6369], ["O", 0.2984, 0.1543, 0.4736], ["P", 0.8139, 0.7679, 0.8805], ["O", 0.2428, 0.3136, 0.5865], ["Al", 0.0526, 0.8987, 0.5351], ["O", 0.2811, 0.0317, 0.8547], ["O", 0.0656, 0.1275, 0.9867], ["O", 0.1667, 0.6626, 0.6166], ["Al", 0.1059, 0.1021, 0.9379], ["Al", 0.7769, 0.3045, 0.9506], ["O", 0.0506, 0.5683, 0.825], ["Al", 0.1087, 0.7963, 0.7165], ["O", 0.082, 0.4017, 0.8666], ["O", 0.6433, 0.0474, 0.5882], ["P", 0.9333, 0.9811, 0.7369], ["O", 0.952, 0.8705, 0.4962], ["O", 0.7344, 0.3072, 0.8222], ["P", 0.326, 0.2344, 0.5627], ["Al", 0.7659, 0.2209, 0.6256], ["O", 0.9573, 0.0405, 0.7792], ["P", 0.7546, 0.0146, 0.89], ["O", 0.9359, 0.2475, 0.7558], ["P", 0.993, 0.8509, 0.9394], ["Al", 0.1665, 0.5872, 0.4935], ["O", 0.3621, 0.8636, 0.8957], ["Al", 0.1707, 0.2749, 0.6302], ["O", 0.4155, 0.7756, 0.7737], ["O", 0.1849, 0.4073, 0.9442], ["O", 0.8442, 0.4556, 0.778], ["O", 0.6298, 0.6317, 0.9787], ["O", 0.8643, 0.4112, 0.4475], ["O", 0.931, 0.767, 0.6388], ["P", 0.4134, 0.9183, 0.9359], ["O", 0.3229, 0.2625, 0.7371], ["O", 0.8239, 0.379, 0.6304], ["O", 0.6516, 0.8778, 0.7795], ["Al", 0.6595, 0.0842, 0.4855], ["O", 0.8721, 0.4523, 0.8511], ["Al", 0.5764, 0.0889, 0.6811], ["O", 0.1447, 0.8864, 0.6782], ["O", 0.2599, 0.1297, 0.5467], ["O", 0.1043, 0.4176, 0.7611], ["O", 0.5793, 0.9593, 0.6523], ["O", 0.7393, 0.9581, 0.4994], ["O", 0.5549, 0.1524, 0.5186], ["O", 0.6847, 0.5183, 0.572], ["O", 0.8776, 0.3393, 0.9894], ["Al", 0.6733, 0.587, 0.9311], ["P", 0.2889, 0.7554, 0.787], ["Al", 0.4705, 0.772, 0.5539], ["O", 0.0612, 0.7472, 0.9575], ["O", 0.6734, 0.2036, 0.976], ["O", 0.7251, 0.4512, 0.9476], ["O", 0.5526, 0.8439, 0.5917], ["Al", 0.3906, 0.3373, 0.8407], ["O", 0.3435, 0.7, 0.5746], ["O", 0.5128, 0.834, 0.9482], ["P", 0.6368, 0.5612, 0.5319], ["O", 0.2523, 0.1294, 0.9468], ["Al", 0.8771, 0.4751, 0.4963], ["O", 0.0433, 0.3467, 0.6446], ["O", 0.9225, 0.8518, 0.5686], ["O", 0.4955, 0.2358, 0.8298], ["Al", 0.5745, 0.1759, 0.5688], ["O", 0.7949, 0.9811, 0.7351], ["O", 0.7313, 0.0013, 0.9335], ["O", 0.7583, 0.8815, 0.6187], ["O", 0.9564, 0.2068, 0.8275], ["O", 0.8565, 0.9476, 0.4369], ["Al", 0.1725, 0.087, 0.5033], ["O", 0.4621, 0.4797, 0.8373], ["O", 0.2739, 0.4856, 0.4836], ["P", 0.8976, 0.8663, 0.6117], ["O", 0.8822, 0.0465, 0.8807], ["Al", 0.4049, 0.4307, 0.4979], ["O", 0.4271, 0.2958, 0.9628], ["O", 0.2229, 0.1043, 0.699], ["O", 0.976, 0.8573, 0.7397], ["O", 0.4605, 0.3435, 0.4573], ["O", 0.2671, 0.6243, 0.7935], ["O", 0.6907, 0.1746, 0.666], ["O", 0.3188, 0.9061, 0.9673], ["P", 0.7849, 0.4286, 0.8169], ["O", 0.8323, 0.2623, 0.9069], ["O", 0.9626, 0.9771, 0.6262], ["O", 0.5774, 0.5829, 0.4427], ["O", 0.2009, 0.8093, 0.7596], ["O", 0.5315, 0.4821, 0.5209], ["O", 0.1559, 0.8214, 0.566], ["O", 0.2239, 0.7186, 0.4721], ["P", 0.8323, 0.8842, 0.4769], ["P", 0.9369, 0.4243, 0.6523], ["P", 0.676, 0.9961, 0.7595], ["O", 0.887, 0.182, 0.5997], ["P", 0.5666, 0.5577, 0.8458], ["O", 0.129, 0.1765, 0.7833], ["O", 0.9328, 0.8208, 0.8994], ["O", 0.4709, 0.9208, 0.8348], ["Al", 0.1102, 0.0297, 0.67], ["O", 0.591, 0.5501, 0.8895], ["O", 0.8877, 0.4048, 0.5408], ["P", 0.9957, 0.1724, 0.7868], ["O", 0.9836, 0.0561, 0.7047], ["O", 0.4166, 0.8603, 0.5181], ["P", 0.3164, 0.2, 0.6963], ["O", 0.0723, 0.954, 0.9293], ["O", 0.9052, 0.8787, 0.9741], ["O", 0.8305, 0.7058, 0.8435], ["O", 0.7379, 0.8855, 0.8719], ["O", 0.535, 0.083, 0.4517], ["Al", 0.0044, 0.095, 0.5922], ["O", 0.5885, 0.6852, 0.5361], ["O", 0.9112, 0.4216, 0.6969], ["O", 0.6671, 0.0946, 0.8693], ["O", 0.3216, 0.2874, 0.8866], ["O", 0.1584, 0.6119, 0.5448], ["O", 0.4312, 0.1957, 0.5884], ["Al", 0.2114, 0.2986, 0.7689], ["O", 0.0813, 0.6585, 0.699], ["Al", 0.9334, 0.1941, 0.8786], ["O", 0.2673, 0.3794, 0.8099], ["O", 0.9822, 0.5797, 0.8987], ["O", 0.2766, 0.2939, 0.6667], ["O", 0.7799, 0.763, 0.4701], ["O", 0.6923, 0.0933, 0.7895], ["P", 0.2076, 0.6998, 0.5753], ["O", 0.1204, 0.1278, 0.6278], ["Al", 0.3771, 0.1907, 0.9264], ["O", 0.3793, 0.3035, 0.5276], ["Al", 0.78, 0.397, 0.5757], ["Al", 0.6353, 0.1845, 0.8277], ["O", 0.4375, 0.1544, 0.6856], ["O", 0.4551, 0.0457, 0.9274], ["O", 0.0847, 0.113, 0.4549], ["Al", 0.1706, 0.5065, 0.7997], ["O", 0.2769, 0.8158, 0.83], ["O", 0.5516, 0.6843, 0.8327], ["P", 0.0008, 0.5114, 0.8629], ["P", 0.6295, 0.9331, 0.6116], ["Al", 0.5346, 0.8122, 0.8044], ["O", 0.5843, 0.0264, 0.7294], ["O", 0.7391, 0.5514, 0.5023], ["Al", 0.3009, 0.8527, 0.4868], ["O", 0.0492, 0.0553, 0.5444], ["O", 0.1775, 0.9344, 0.5001], ["O", 0.0199, 0.5446, 0.4757], ["O", 0.7544, 0.1934, 0.474], ["P", 0.3464, 0.9211, 0.8525], ["Al", 0.0477, 0.6667, 0.6494], ["O", 0.3549, 0.8886, 0.4382], ["O", 0.6781, 0.5166, 0.8207], ["Al", 0.1712, 0.3298, 0.9016]]}, "structure_after_r2scan": {"lattice_angstrom": [[11.355, 0.0, 0.0], [0.0, 11.355, 0.0], [0.0, 0.0, 33.894]], "sites_fractional": [["Ga", 0.9983, 0.0216, 0.4203], ["In", 0.2184, 0.2164, 0.4217], ["Ga", 0.9848, 0.4998, 0.4217], ["In", 0.2612, 0.7495, 0.4116], ["Ga", 0.4694, 0.9877, 0.4144], ["In", 0.7782, 0.2714, 0.4216], ["Ga", 0.5137, 0.4649, 0.417], ["In", 0.6989, 0.7032, 0.4212], ["P", 0.1118, 0.3752, 0.3824], ["P", 0.3708, 0.1275, 0.3743], ["P", 0.1044, 0.8737, 0.3796], ["P", 0.389, 0.608, 0.3765], ["P", 0.6237, 0.354, 0.3741], ["P", 0.891, 0.1378, 0.375], ["P", 0.6062, 0.8673, 0.379], ["P", 0.8785, 0.6303, 0.3796], ["Ga", 0.0031, 0.2555, 0.3344], ["In", 0.2413, 0.9924, 0.3349], ["Ga", 0.9946, 0.7502, 0.3361], ["In", 0.2452, 0.4955, 0.3358], ["Ga", 0.4952, 0.2439, 0.3338], ["In", 0.7489, 0.9984, 0.3386], ["Ga", 0.4964, 0.7454, 0.3353], ["In", 0.7508, 0.4988, 0.3358], ["P", 0.1144, 0.125, 0.2931], ["P", 0.3856, 0.375, 0.2931], ["P", 0.1144, 0.625, 0.2931], ["P", 0.3856, 0.875, 0.2931], ["P", 0.6144, 0.125, 0.2931], ["P", 0.8856, 0.375, 0.2931], ["P", 0.6144, 0.625, 0.2931], ["P", 0.8856, 0.875, 0.2931], ["Ga", 0.0, 0.0, 0.2513], ["In", 0.25, 0.25, 0.2513], ["Ga", 0.0, 0.5, 0.2513], ["In", 0.25, 0.75, 0.2513], ["Ga", 0.5, 0.0, 0.2513], ["In", 0.75, 0.25, 0.2513], ["Ga", 0.5, 0.5, 0.2513], ["In", 0.75, 0.75, 0.2513], ["P", 0.1144, 0.375, 0.2094], ["P", 0.3856, 0.125, 0.2094], ["P", 0.1144, 0.875, 0.2094], ["P", 0.3856, 0.625, 0.2094], ["P", 0.6144, 0.375, 0.2094], ["P", 0.8856, 0.125, 0.2094], ["P", 0.6144, 0.875, 0.2094], ["P", 0.8856, 0.625, 0.2094], ["Ga", 0.0, 0.25, 0.1675], ["In", 0.25, 0.0, 0.1675], ["Ga", 0.0, 0.75, 0.1675], ["In", 0.25, 0.5, 0.1675], ["Ga", 0.5, 0.25, 0.1675], ["In", 0.75, 0.0, 0.1675], ["Ga", 0.5, 0.75, 0.1675], ["In", 0.75, 0.5, 0.1675], ["P", 0.1144, 0.125, 0.1256], ["P", 0.3856, 0.375, 0.1256], ["P", 0.1144, 0.625, 0.1256], ["P", 0.3856, 0.875, 0.1256], ["P", 0.6144, 0.125, 0.1256], ["P", 0.8856, 0.375, 0.1256], ["P", 0.6144, 0.625, 0.1256], ["P", 0.8856, 0.875, 0.1256], ["Ga", 0.9985, 0.9991, 0.0861], ["In", 0.255, 0.2483, 0.0843], ["Ga", 0.009, 0.4977, 0.0843], ["In", 0.256, 0.7424, 0.0808], ["Ga", 0.5022, 0.9979, 0.0835], ["In", 0.7463, 0.2512, 0.0854], ["Ga", 0.4932, 0.5072, 0.0828], ["In", 0.7483, 0.755, 0.0825], ["P", 0.1263, 0.3771, 0.0414], ["P", 0.4022, 0.1312, 0.0412], ["P", 0.1247, 0.8904, 0.0446], ["P", 0.3842, 0.6158, 0.0314], ["P", 0.6162, 0.3858, 0.0454], ["P", 0.8736, 0.1142, 0.0468], ["P", 0.6208, 0.8859, 0.0373], ["P", 0.8959, 0.6289, 0.0422], ["Ga", 0.9891, 0.2497, 0.0124], ["In", 0.2382, 0.0391, 0.0025], ["Ga", 0.0011, 0.7717, 0.0082], ["In", 0.2856, 0.4393, 0.9884], ["Ga", 0.5338, 0.2535, 0.0005], ["In", 0.7441, 0.0283, 0.9923], ["Ga", 0.5271, 0.7448, 0.9963], ["In", 0.7636, 0.4957, 0.0052], ["O", 0.7603, 0.7056, 0.9158], ["Al", 0.9554, 0.3993, 0.7445], ["Al", 0.4507, 0.1999, 0.479], ["O", 0.68, 0.2841, 0.5846], ["O", 0.0716, 0.205, 0.8995], ["O", 0.9619, 0.5479, 0.6357], ["O", 0.3008, 0.1581, 0.4728], ["P", 0.8163, 0.7658, 0.8805], ["O", 0.2423, 0.3189, 0.5856], ["Al", 0.0553, 0.9044, 0.5336], ["O", 0.2813, 0.0301, 0.8523], ["O", 0.062, 0.1286, 0.985], ["O", 0.1689, 0.6672, 0.6157], ["Al", 0.1042, 0.1049, 0.9365], ["Al", 0.7742, 0.3032, 0.9496], ["O", 0.0482, 0.5701, 0.8225], ["Al", 0.1096, 0.7955, 0.7161], ["O", 0.0912, 0.4058, 0.8631], ["O", 0.6408, 0.0515, 0.5867], ["P", 0.9331, 0.9802, 0.7357], ["O", 0.9558, 0.8799, 0.4941], ["O", 0.7366, 0.3042, 0.8214], ["P", 0.3267, 0.2409, 0.5618], ["Al", 0.766, 0.2257, 0.6253], ["O", 0.9573, 0.0408, 0.7775], ["P", 0.7542, 0.0121, 0.8887], ["O", 0.9381, 0.2471, 0.7541], ["P", 0.9945, 0.8526, 0.9385], ["Al", 0.1698, 0.592, 0.4928], ["O", 0.3652, 0.8643, 0.8944], ["Al", 0.172, 0.2764, 0.6293], ["O", 0.4138, 0.7736, 0.7722], ["O", 0.1888, 0.4105, 0.9412], ["O", 0.8443, 0.4528, 0.7772], ["O", 0.6266, 0.6321, 0.9777], ["O", 0.8668, 0.4159, 0.4467], ["O", 0.9304, 0.7671, 0.6362], ["P", 0.4116, 0.9204, 0.9354], ["O", 0.3229, 0.257, 0.7359], ["O", 0.8274, 0.3824, 0.6293], ["O", 0.6495, 0.8764, 0.7772], ["Al", 0.6616, 0.0911, 0.4851], ["O", 0.8769, 0.4479, 0.85], ["Al", 0.5758, 0.0903, 0.6801], ["O", 0.1414, 0.884, 0.6768], ["O", 0.2614, 0.1357, 0.5459], ["O", 0.1063, 0.4155, 0.7607], ["O", 0.5825, 0.9611, 0.6511], ["O", 0.742, 0.9643, 0.4984], ["O", 0.557, 0.1607, 0.5178], ["O", 0.6877, 0.5243, 0.571], ["O", 0.876, 0.3388, 0.9877], ["Al", 0.6725, 0.5876, 0.9309], ["P", 0.2884, 0.7528, 0.7866], ["Al", 0.4736, 0.7758, 0.5528], ["O", 0.0646, 0.7501, 0.9562], ["O", 0.6705, 0.2024, 0.9746], ["O", 0.7223, 0.45, 0.946], ["O", 0.5595, 0.8451, 0.5902], ["Al", 0.394, 0.3347, 0.8396], ["O", 0.346, 0.7057, 0.5738], ["O", 0.5108, 0.8376, 0.9484], ["P", 0.6402, 0.5647, 0.5305], ["O", 0.2499, 0.1342, 0.9455], ["Al", 0.8808, 0.4786, 0.4956], ["O", 0.0449, 0.3481, 0.6436], ["O", 0.924, 0.8566, 0.5666], ["O", 0.498, 0.2344, 0.8271], ["Al", 0.5756, 0.1825, 0.5681], ["O", 0.7947, 0.9789, 0.7337], ["O", 0.7335, 0.002, 0.9322], ["O", 0.7628, 0.8909, 0.6168], ["O", 0.9569, 0.2065, 0.8262], ["O", 0.8562, 0.9523, 0.4352], ["Al", 0.1741, 0.0929, 0.5026], ["O", 0.4661, 0.4766, 0.8367], ["O", 0.2797, 0.4943, 0.4815], ["P", 0.9007, 0.8692, 0.6099], ["O", 0.8805, 0.0453, 0.8778], ["Al", 0.4083, 0.4354, 0.4967], ["O", 0.4263, 0.2981, 0.9624], ["O", 0.2191, 0.1023, 0.6971], ["O", 0.9761, 0.8566, 0.7385], ["O", 0.4608, 0.3476, 0.4559], ["O", 0.2665, 0.6219, 0.793], ["O", 0.6872, 0.1792, 0.6647], ["O", 0.3127, 0.9086, 0.965], ["P", 0.787, 0.4256, 0.8165], ["O", 0.8292, 0.2586, 0.9058], ["O", 0.9709, 0.9767, 0.6248], ["O", 0.5813, 0.5857, 0.4413], ["O", 0.2, 0.8069, 0.7592], ["O", 0.5376, 0.4825, 0.5192], ["O", 0.1569, 0.8234, 0.5642], ["O", 0.2246, 0.7249, 0.4716], ["P", 0.8344, 0.8906, 0.4757], ["P", 0.9403, 0.4274, 0.6516], ["P", 0.6762, 0.9954, 0.7583], ["O", 0.8844, 0.1788, 0.5997], ["P", 0.5684, 0.5574, 0.8449], ["O", 0.13, 0.1749, 0.782], ["O", 0.935, 0.8207, 0.8983], ["O", 0.4707, 0.9194, 0.8328], ["Al", 0.1066, 0.0273, 0.6677], ["O", 0.5904, 0.5569, 0.8886], ["O", 0.8897, 0.4076, 0.54], ["P", 0.9966, 0.1723, 0.7856], ["O", 0.981, 0.0542, 0.7028], ["O", 0.4206, 0.8637, 0.5167], ["P", 0.3144, 0.1962, 0.695], ["O", 0.0709, 0.9571, 0.9275], ["O", 0.906, 0.8794, 0.9728], ["O", 0.8317, 0.7036, 0.8433], ["O", 0.738, 0.882, 0.8714], ["O", 0.5377, 0.0882, 0.451], ["Al", 0.0054, 0.0983, 0.5911], ["O", 0.5888, 0.6875, 0.5338], ["O", 0.9141, 0.4236, 0.6961], ["O", 0.665, 0.0894, 0.8675], ["O", 0.3236, 0.2856, 0.885], ["O", 0.1636, 0.6133, 0.5442], ["O", 0.4325, 0.2034, 0.5874], ["Al", 0.2142, 0.2967, 0.7683], ["O", 0.0813, 0.6586, 0.6981], ["Al", 0.9311, 0.1928, 0.8772], ["O", 0.2722, 0.3778, 0.8084], ["O", 0.9865, 0.5787, 0.8971], ["O", 0.2778, 0.2925, 0.6658], ["O", 0.784, 0.7685, 0.4694], ["O", 0.6954, 0.0913, 0.7884], ["P", 0.2101, 0.7034, 0.5745], ["O", 0.1216, 0.1297, 0.6263], ["Al", 0.3769, 0.1929, 0.9263], ["O", 0.3781, 0.3102, 0.5266], ["Al", 0.782, 0.4023, 0.575], ["Al", 0.6369, 0.1817, 0.8266], ["O", 0.4339, 0.1482, 0.6835], ["O", 0.4531, 0.0477, 0.9267], ["O", 0.0872, 0.117, 0.4538], ["Al", 0.1716, 0.5029, 0.8], ["O", 0.2778, 0.813, 0.8294], ["O", 0.5527, 0.6811, 0.8293], ["P", 0.004, 0.5122, 0.8609], ["P", 0.6319, 0.9374, 0.6103], ["Al", 0.5335, 0.8107, 0.8026], ["O", 0.5857, 0.0292, 0.7283], ["O", 0.7432, 0.5563, 0.5011], ["Al", 0.3033, 0.8583, 0.4861], ["O", 0.0504, 0.0608, 0.5433], ["O", 0.1807, 0.9405, 0.4994], ["O", 0.0237, 0.5475, 0.4751], ["O", 0.7578, 0.1989, 0.4734], ["P", 0.3474, 0.9201, 0.8514], ["Al", 0.0498, 0.6711, 0.6486], ["O", 0.3557, 0.8925, 0.4369], ["O", 0.6816, 0.5141, 0.821], ["Al", 0.173, 0.3293, 0.8996]]}, "definitions": "The barrier for holes is the channel's valence edge less the insulator's, and that for electrons is the insulator's conduction edge less the channel's. By our own rule, the glass's valence edge passes over one filled level for every 20 anions, which in oxides usually puts it 0.2 to 0.7 eV under the highest, and with nitrogen can put it further. Its conduction edge passes over up to as many empty levels that are spread over fewer than ten atoms.", "run_times": ["r²SCAN and HSE06 on the channel's crystal in our DFT code (8 atoms): 85 s on 16 vCPUs (Intel Xeon).", "melt, quench and vibrations of the glass with PET-MAD, 6 runs (116 atoms): 2,844 to 3,034 s each on 4 vCPUs (AMD EPYC).", "r²SCAN relaxation of the glass in our DFT code, with no result: 338 s on 16 vCPUs (AMD EPYC).", "r²SCAN relaxation of the glass in our DFT code, 5 runs (116 atoms): 113 to 223 s each on 16 vCPUs (AMD EPYC).", "levels of the glass in our DFT code, once with HSE06 and twice with dielectric-dependent PBE0, 5 runs (116 atoms): 289 to 526 s each on 16 vCPUs (AMD EPYC, Intel Xeon).", "melt and quench of the insulator on the channel with PET-MAD, 10 runs (245 atoms): 583 to 2,730 s each on 16 vCPUs (AMD EPYC, Intel Xeon).", "r²SCAN relaxation of the stack in our DFT code, 10 runs (245 atoms): 222 to 728 s each on 16 vCPUs (AMD EPYC, Intel Xeon)."]}